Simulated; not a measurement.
{"formula": "C4H10Cl4NbS2", "space_group": "P2_1", "property": "relaxed structure and formation energy", "method": {"name": "r²SCAN+rVV10", "program": "dft", "known_error": "On molecular and organic crystals with hydrogen in our tests, none with a Hubbard U, it put 14 formation energies 0.1 eV per atom below their measured enthalpies, and made volumes 5% too small, on average. Its competing phases and elements may have used any of our builds. Put on one zero, their energies agreed within 0.13 meV per atom in nine of ten, but about one magnetic run in fifty ended in another state."}, "notes": ["The hull is built from a list of measured and predicted phases of these elements, in the same method. Most of those were relaxed by a learned potential and then loosely by DFT, which in a few left the potential's cell as it was.", "In our tests the cohesive energies of 22 transition metals missed by 0.4 eV per atom on average, and a compound carries its elements' errors in proportion.", "The formation energy leaves out zero-point energy, which matters with so much hydrogen.", "The cohesive energy is relative to free atoms, and not to free molecules.", "The groups are judged by their atoms' distances, and leave out bonds to metals.", "A label such as C1 counts that element's sites, in the structure's order.", "Our list of phases has no other structure of this formula, so none was compared.", "Without a U, the gap in r²SCAN+rVV10 of a compound with moments on an open d shell can be several times too narrow.", "r²SCAN+rVV10 can choose the wrong magnetic order, or give one to a crystal that really has none."], "caution": "Some of these results are doubtful; see the notes after them.", "values": {"formation_energy_eV_per_atom": -0.521, "energy_above_hull_meV_per_atom": 35, "cohesive_energy_eV_per_atom": 3.97, "band_gap_eV": 0.74, "gap_is_direct": false, "least_direct_gap_eV": 0.76, "density_g_per_cm3": 2.05, "volume_Å3_per_atom": 13.78, "magnetic_order": "ferromagnetic", "kind_of_order_is_decided_in_this_method": false, "net_moment_μB_per_formula_unit": 1.0, "covalent_groups_of_non_metals_per_formula_unit": {"C4H10S2": 1}, "dimensions_of_bonding": 0, "is_polar": true, "nearest_neighbours_Å": {"C–H": 1.09, "C–S": 1.8, "Nb–Cl": 2.34}, "neighbours": {"Nb": "4 Cl at 2.34 to 2.38 Å and 2 S at 2.63 and 2.65 Å [NbCl₄S₂ octahedron, angles 79 to 98°]", "C1 and C2": "3 H at 1.09 Å and 1 S at 1.80 Å", "C3 and C4": "2 H at 1.09 Å (108° apart), 1 C at 1.51 Å and 1 S at 1.82 Å (C–C–S 114°)", "H1, H2, H3, H4, H5, H6, H7, H8, H9 and H10": "1 C at 1.09 Å", "S1 and S2": "2 C at 1.80 to 1.82 Å (102 to 103° apart) and 1 Nb at 2.63 to 2.65 Å", "Cl1, Cl2, Cl3 and Cl4": "1 Nb at 2.34 to 2.38 Å"}, "lowest_mixture_of_other_formulas": [{"formula": "CH4", "space_group": "I-43m", "share_of_atoms": 0.595, "formation_energy_eV_per_atom": -0.258, "structure_is_from": "the Materials Project"}, {"formula": "NbCl5", "space_group": "C2/m", "share_of_atoms": 0.191, "formation_energy_eV_per_atom": -1.579, "structure_is_from": "the Materials Project"}, {"formula": "NbS2Cl2", "space_group": "C2/m", "share_of_atoms": 0.079, "formation_energy_eV_per_atom": -1.283, "structure_is_from": "the Materials Project"}, {"formula": "C", "share_of_atoms": 0.071}, {"formula": "S", "share_of_atoms": 0.064}], "energy_above_that_mixture_meV_per_atom": 35}, "structure": {"cell": {"a": 7.209, "b": 11.223, "c": 7.948, "beta": 115.81}, "sites": [["Nb", "2a", 0.1939, -0.0002, 0.2458], ["C", "2a", 0.0194, 0.0854, 0.7501], ["C", "2a", 0.3159, 0.3525, 0.6606], ["C", "2a", 0.4033, 0.8801, 0.9612], ["C", "2a", 0.4355, 0.0123, 0.9462], ["H", "2a", 0.0226, 0.4918, 0.2754], ["H", "2a", 0.05, 0.122, 0.6377], ["H", "2a", 0.1048, 0.6352, 0.2392], ["H", "2a", 0.2279, 0.2929, 0.7064], ["H", "2a", 0.2521, 0.8509, 0.8586], ["H", "2a", 0.2659, 0.4442, 0.659], ["H", "2a", 0.2963, 0.3267, 0.5216], ["H", "2a", 0.4171, 0.5432, 0.9457], ["H", "2a", 0.4324, 0.0328, 0.8105], ["H", "2a", 0.481, 0.3284, 0.0613], ["S", "2a", 0.242, 0.106, 0.9699], ["S", "2a", 0.4151, 0.834, 0.1847], ["Cl", "2a", 0.0284, 0.6487, 0.73], ["Cl", "2a", 0.0691, 0.3909, 0.9923], ["Cl", "2a", 0.1961, 0.8814, 0.4926], ["Cl", "2a", 0.4988, 0.106, 0.4144]], "relaxed_in": "r²SCAN+rVV10", "before_relaxation": {"source": "a calculated one from the Materials Cloud three-dimensional crystals database, as copied in the data set Massive Atomic Diversity", "space_group": "P2_1", "cell": {"a": 7.288, "b": 11.444, "c": 8.079, "beta": 115.1}, "sites": [["Nb", "2a", 0.1984, 0, 0.25], ["C", "2a", 0.0248, 0.0823, 0.7629], ["C", "2a", 0.32, 0.3539, 0.667], ["C", "2a", 0.4037, 0.8824, 0.9675], ["C", "2a", 0.4316, 0.0119, 0.9501], ["H", "2a", 0.0239, 0.4905, 0.2578], ["H", "2a", 0.0606, 0.1129, 0.6507], ["H", "2a", 0.0966, 0.6368, 0.231], ["H", "2a", 0.2353, 0.2991, 0.7225], ["H", "2a", 0.2553, 0.8511, 0.8664], ["H", "2a", 0.2693, 0.4453, 0.6561], ["H", "2a", 0.2967, 0.3211, 0.5314], ["H", "2a", 0.4217, 0.5434, 0.9456], ["H", "2a", 0.426, 0.0322, 0.8144], ["H", "2a", 0.4783, 0.3319, 0.0529], ["S", "2a", 0.2411, 0.1024, 0.9773], ["S", "2a", 0.4146, 0.8393, 0.1874], ["Cl", "2a", 0.0137, 0.6471, 0.7217], ["Cl", "2a", 0.0546, 0.3907, 0.9792], ["Cl", "2a", 0.1981, 0.886, 0.4915], ["Cl", "2a", 0.4995, 0.1027, 0.4035]]}}, "notes_on_the_results": {"notes": ["DFT reaches this structure both by itself and after a learned potential has taken the relaxation's first steps. No distortion of lower symmetry was looked for, except any that an order of spins or orbitals brings, so the crystal may be unstable against one.", "The lowest orders that were compared lie within 1 meV per magnetic atom of each other, so in this method the crystal would order only below about 10 K, if at all, unless other pairs of spins couple more strongly.", "The strongest bonds, judged by their lengths, form separate NbC₄H₁₀S₂Cl₄ groups, and the shortest contact between those is H–H at 2.24 Å. Between atoms other than H it is C–Cl at 3.35 Å.", "The formation energy is relative to bcc Nb, graphite, H₂ molecules, orthorhombic S₈ and Cl₂ molecules.", "The magnetic order is undecided, since the lowest states are too close to rank with confidence.", "The band gap is indirect, from the zone-boundary point k = (0.5, 0.5, −0.5) to Γ. Both edges of the gap belong to the majority spin. The least direct gap within one spin lies at a point near k = (0.14, 0, −0.47). Here k is in the reciprocal axes of the conventional cell."]}, "run_times": {"relaxation_and_ground_state": ["The learned potential PET-MAD, first guess at the structure, which DFT may not use (42 atoms): 16 s on 4 vCPUs (Intel Xeon).", "r²SCAN+rVV10 single point, 17 runs: from 7 s (42 atoms, 24 k-points, light settings) to 55 s (42 atoms, 96 k-points, spin-polarised) on 16 vCPUs, summing to 5.8 min.", "r²SCAN+rVV10 relaxation, 5 runs (spin-polarised): from 27 s (42 atoms, 20 k-points, 6 steps) to 62 s (42 atoms, 32 k-points, 10 steps) on 16 vCPUs (AMD EPYC), summing to 3.7 min.", "r²SCAN+rVV10 single point with band energies, 2 runs (42 atoms, 80 k-points, spin-polarised): 67 s (bands at 44 k-points) and 1.7 min (bands at 94 k-points) on 16 vCPUs (AMD EPYC).", "Together these used 3.3 vCPU-hours."]}}